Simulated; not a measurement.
{"formula": "CrO2F2", "space_group": "P2_1/c", "property": "band gap", "method": {"name": "HSE06, without phonons or spin–orbit coupling, but for the values that name the coupling", "program": "dft", "known_error": "We have no test on chromates, and in our tests on 35 oxides of other early transition metals with wide gaps, HSE06 lay 1.0 eV above the measured edge of absorption on average."}, "notes": ["The chromate ion also absorbs light below this gap, by an excitation within the ion, so the gap is no edge of absorption.", "HSE06's band edges were sought on its k-mesh, at points where the ground state's bands lie at or near their edges, and where its own levels pointed to a narrower gap. So a place that symmetry doesn't fix is usually taken from those bands, and is only rough.", "Coordinates of k are in the reciprocal axes of the conventional cell."], "caution": "The crystal's structure or ground state is in some doubt; see the notes after the results.", "values": {"band_gap_eV": 4.21, "gap_type": "direct", "valence_top_at": "near k = (0.4, 0.2, 0.3)", "conduction_bottom_at": "near k = (0.4, 0.2, 0.3)", "least_direct_gap_eV": 4.21, "band_gap_with_spin_orbit_eV": 4.21}, "structure": {"cell": {"a": 5.717, "b": 4.853, "c": 8.823, "beta": 93.06}, "sites": [["Cr", "4e", 0.1924, 0.0574, 0.3749], ["O", "4e", 0.3049, 0.1755, 0.9409], ["O", "4e", 0.3969, 0.6126, 0.8133], ["F", "4e", 0.0456, 0.1759, 0.2056], ["F", "4e", 0.1527, 0.6398, 0.0474]], "relaxed_in": "r²SCAN+rVV10", "starting_structure": "a measured one from the Crystallography Open Database"}, "ground_state": {"method": "r²SCAN+rVV10", "program": "dft", "energy_above_hull_meV_per_atom": 115, "band_gap_eV": 2.87, "magnetic_order": "none"}, "notes_on_the_results": {"notes": ["The valence bands are as high at a point near k = (0.43, 0.23, 0.15), to within 0.01 eV.", "Spin–orbit coupling doesn't change the gap in r²SCAN on this structure, and so is taken not to change HSE06's.", "The remaining notes are on the crystal's structure and ground state.", "Started from a learned potential's guess instead, DFT relaxes the crystal into another form, with space group P2_1/c and 13.88 Å³ per atom, which is 10 meV per atom lower, and which the energy above the hull doesn't count."]}, "run_times": {"this_property": ["HSE06 single point with band energies (20 atoms, 48 k-points, bands at 3 k-points): 2.0 min on 16 vCPUs (AMD EPYC).", "r²SCAN single point (20 atoms, 36 k-points): 7 s on 4 vCPUs (AMD EPYC).", "r²SCAN single point (20 atoms, 168 k-points): 15 s on 16 vCPUs (AMD EPYC).", "r²SCAN single point with band energies, 2 runs (20 atoms, 36 k-points): 6 s (bands at 45 k-points) and 16 s (bands at 104 k-points) on 16 vCPUs (AMD EPYC).", "r²SCAN single point with band energies (20 atoms, 36 k-points, bands at 30 k-points): 14 s on 4 vCPUs (AMD EPYC).", "r²SCAN+SOC single point with band energies (20 atoms, 36 k-points, with a search for the band edges): 11 min on 16 vCPUs (AMD EPYC).", "Together these used 3.6 vCPU-hours.", "Of these, the runs added for a study of the band edges with spin–orbit coupling used 3.0 vCPU-hours."]}}